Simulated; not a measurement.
{"formula": "MgZnW2N4", "space_group": "P-3m1", "property": "effective masses", "method": {"name": "r²SCAN without spin–orbit coupling or phonons, as the bare bands' conductivity masses, averaged over each edge's carriers at 300 K", "program": "The DFT code and BoltzTraP2 26.3.1", "known_error": "In our tests against HSE06 with spin–orbit coupling, r²SCAN's mean masses were 8% off for the electrons of 12 semiconductors and 13% off for the holes of nine, which were mostly too light."}, "notes": ["A carrier's mass is the harmonic mean over directions.", "The distance to the next band is the least at one k-point, among the states within 0.1 eV of the edge.", "Coordinates of k are in the reciprocal axes of the conventional cell."], "structure": {"cell": {"a": 2.901, "c": 10.878}, "sites": [["Mg", "1a", 0, 0, 0], ["Zn", "1b", 0, 0, 0.5], ["W", "2c", 0, 0, 0.2502], ["N", "2d", "1/3", "2/3", 0.1293], ["N", "2d", "1/3", "2/3", 0.3696]], "relaxed_in": "r²SCAN", "starting_structure": "a calculated one from the Open Quantum Materials Database"}, "values": {"electron_mass_mₑ": 0.65, "electron_masses_by_direction_mₑ": {"in the ab plane": 1.0, "along c": 0.38}, "electron_density_of_states_mass_mₑ": 2.4, "effective_density_of_conduction_states_at_300_K_per_cm3": 9.5e+19, "conduction_bottom_at": "near k = (0.14, 0.14, 0)", "distance_to_the_next_conduction_band_eV": 1.13, "hole_mass_mₑ": 0.58, "hole_masses_by_direction_mₑ": {"in the ab plane": 0.51, "along c": 0.81}, "hole_density_of_states_mass_mₑ": 0.59, "effective_density_of_valence_states_at_300_K_per_cm3": 1.1e+19, "valence_top_at": "Γ", "distance_to_the_next_valence_band_eV": 1.0}, "ground_state": {"method": "r²SCAN", "program": "dft", "energy_above_hull_meV_per_atom": 66, "magnetic_order": "none"}, "notes_on_the_results": {"notes": ["The remaining notes are on the crystal's structure and ground state.", "At its size, the gap in r²SCAN is typically 20 to 40% too narrow, by our tests, and can be under half the real one."]}, "run_times": {"this_property": ["r²SCAN single point with band energies, 6 runs (8 atoms, 324 k-points): from 7 s (bands at 1 k-point) to 15 s (bands at 320 k-points) on 4 vCPUs (AMD EPYC), summing to 70 s.", "BoltzTraP2, band interpolation and Boltzmann transport (8 atoms, 3 bands, 586 irreducible k-points): 11 s on 4 vCPUs (AMD EPYC).", "Together these used 5.4 vCPU-minutes."]}}